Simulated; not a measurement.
{"formula": "LiTlNbF6", "space_group": "P-31c", "property": "effective masses", "method": {"name": "r²SCAN without spin–orbit coupling or phonons, as the bare bands' conductivity masses, averaged over each edge's carriers at 300 K", "program": "The DFT code and BoltzTraP2 26.3.1"}, "notes": ["A carrier's mass is the harmonic mean over directions.", "The distance to the next band is the least at one k-point, among the states within 0.1 eV of the edge.", "A density-of-states mass is that of one band with both spins which would hold as many carriers.", "Spin–orbit coupling on its heavy atoms can change the masses markedly.", "The moments are held in their order, which a real crystal may have lost at 300 K. Another order, even of nearly the same energy, can halve or double a heavy mass.", "Values are capped at 50 mₑ. A heavier mass is only rough, and the interpolation's noise can make it far too light.", "The remaining notes are on the crystal's structure and ground state.", "r²SCAN can choose the wrong magnetic order, or give one to a crystal that really has none."], "caution": "Some of these results are doubtful; see the notes after them.", "structure": {"cell": {"a": 5.408, "c": 11.929}, "sites": [["Li", "2c", "1/3", "2/3", 0.25], ["Tl", "2b", 0, 0, 0], ["Nb", "2d", "2/3", "1/3", 0.25], ["F", "12i", 0.0044, 0.3783, 0.661]], "relaxed_in": "r²SCAN", "starting_structure": "a calculated one from the Alexandria database"}, "values": {"electron_mass_mₑ": 29, "electron_masses_by_direction_mₑ": {"in the ab plane": 29, "along c": 28}, "electron_density_of_states_mass_mₑ": 17, "effective_density_of_conduction_states_at_300_K_per_cm3": 1.8e+21, "conduction_bottom_at": "M", "distance_to_the_next_conduction_band_of_its_spin_eV": 0.0, "distance_to_the_conduction_bottom_of_the_other_spin_eV": 0.45, "hole_mass_mₑ": "over 50", "hole_masses_by_direction_mₑ": {"in the ab plane": "over 50", "along c": "over 50"}, "hole_density_of_states_mass_mₑ": 26, "effective_density_of_valence_states_at_300_K_per_cm3": 3.4e+21, "valence_top_at": "M", "distance_to_the_next_valence_band_of_its_spin_eV": 0.0, "distance_to_the_valence_top_of_the_other_spin_eV": "over 3"}, "ground_state": {"method": "r²SCAN", "program": "dft", "energy_above_hull_meV_per_atom": 42, "magnetic_order": "ferromagnetic", "kind_of_order_is_decided_in_this_method": false}, "notes_on_the_results": {"notes": ["Holes, whose edge lies at M: 110 mₑ in the ab plane and 310 along c, with a harmonic mean of 140. Their density-of-states mass, that of one band with both spins which would hold as many carriers as all their valleys do, is 26.4 mₑ. At the edge's own wavevector, the next band of its spin lies 0.02 eV lower. Among the states within 0.1 eV of the edge, that vertical distance falls to zero. The other spin's edge lies about 3.73 eV lower.", "The gap of these bands, 0.86 eV, is well under HSE06's, 2.40, so their edges may be other states than the real ones, or have other shapes.", "The remaining notes are on the crystal's structure and ground state.", "The magnetic order is undecided, since the lowest states are too close to rank with confidence.", "Without a U, the gap in r²SCAN of a compound with moments on an open d shell can be several times too narrow."], "on_the_method": {"known_error": "We have no test on magnets or on bands as narrow as its electrons' and holes', whose masses depend strongly on the functional, and whose real carriers often hop as small polarons."}}, "run_times": {"this_property": ["r²SCAN single point with band energies, 4 runs (18 atoms, 150 k-points, spin-polarised): from 13 s (bands at 35 k-points) to 62 s (bands at 320 k-points) on 16 vCPUs (Intel Xeon), summing to 2.5 min.", "BoltzTraP2, band interpolation and Boltzmann transport (18 atoms, 8 bands, 64 irreducible k-points): 5 s on 4 vCPUs (Intel Xeon).", "Together these used 40 vCPU-minutes."]}}